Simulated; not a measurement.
{"defect": "a dangling bond on Si, backed by three Si (a model of the Pb1 centre)", "passivant": "Cl", "place": "1.1 Å into the Si from interface 2, Si(001) under Si₄O₅N₂", "stack": "Si₄O₅N₂ on Si(001)", "series": ["one dangling bond's passivants (at H122, a dangling bond on Si, backed by three Si (a model of the Pb1 centre)) in a stack of Si₄O₅N₂ on Si(001), by the passivant", "Cl on the dangling bonds in a stack of Si₄O₅N₂ on Si(001)"], "model": "The clean cell has 236 atoms and is 11.5 × 11.5 Å in the plane. It repeats 18 Å of Si and 11 Å of amorphous Si₄O₅N₂, with no vacuum. In the plane the Si has r²SCAN's lattice constant (a = 5.444 Å). The film is one small, fully bonded network of about 2.4 g/cm³, which stands in for the glass. The channel's atoms with one, two and three bonds to O or N number 4, 4 and 1 at interface 1, and 4, 5 and 3 at interface 2. The cell is one of 48 networks that were annealed by switching bonds under a model of springs, with six H atoms on chosen sorts of site. The learned potential PET-MAD relaxed the lowest, and r²SCAN chose among eight for a low energy, a clean gap, a small field in the channel and a usual density. The cell was aged until 47 anneals and pushes with PET-MAD proposed nothing that r²SCAN put 0.01 eV lower. r²SCAN then relaxed its atoms and its period. A real interface has many local structures, and this is only one.", "method": "Plane-wave PAW DFT in our DFT code, with waves that fade out about a cutoff of 510 eV and end at 561, the one k-point (¼, ¼, ¼) and 0.01 eV of Gaussian smearing. The meta-GGA r²SCAN and the screened hybrid HSE06 each relaxed all the atoms, at a fixed lattice. The learned potential PET-MAD, which knows no charge, relaxed 11 starts of the bare defect and 40 with the passivant, and proposed their forms. Rough neutral single points, and then the relaxed states' orbitals, suggested which charges could be stable with the Fermi level between about -1.6 and 2.7 eV on HSE06's scale below. No charge past ±4 was tried, nor past ±2 in a cell that differs from the clean one only by an O atom or an added H. r²SCAN relaxed the likeliest forms, and any that were built by rule, with the charge +1, 0 or −1 when bare and 0 with the passivant. In each charge that the passivated one held, it also relaxed any new form among the lowest two that another learned potential found from those forms and 32 or more distortions. For the passivated defect that search had two rounds, whose starts and forms are counted together, repeats included. The second had more and other distortions, and handed up to twice as many forms to r²SCAN. HSE06 relaxed the lowest of them, and further starts. Each charge's lowest state was then solved again with a free spin and a search for lower electronic states. A charge counts only if it stays at the defect, and its periodic images are removed by this study's own solution of Komsa and Pasquarello's model for layered dielectrics. The single points are only of the charges that HSE06 holds. So small a cell can't show a shallow level. A layer's band edges are calculated apart, in the same functional on a k-mesh, and lined up by the potential at its inner atoms. They are the bulk material's, and lack a thin layer's confinement, though a monolayer's are those of the lone sheet. A crystal's have r²SCAN's shift from spin–orbit coupling, which nothing else has, and a glass's lie in the tails of its bands. No energy has vibrations or temperature.", "known_errors": "Against 10 measured activation energies of H₂'s reaction with dangling bonds and of the H's loss, with zero-point terms, HSE06 was 0.35 eV off on average (16% of their size). That missed our marks, but beat predicting no change between like cases. The others' mean misses were: HISS 0.36 eV (17%), r²SCAN 0.39 eV (18%). At the Si and Ge of a channel, its barriers counted from H₂ in the gas were on average 0.33 eV too low (21%), and its energies to free an H atom 0.48 eV too high (18%). Some of the measured barriers count from H₂ dissolved in the oxide, which could move that first error by 0.1 eV (6%) either way. Those are all in Si, SiGe, SiC or SiO₂, and no other material's, passivant's or step's energy was checked. r²SCAN's anharmonic X–H stretches were on average 2.6% from 12 measured ones, some of them on free surfaces. That failed our check, as it did no better between like cases than predicting no change. Against 10 measured levels of dangling bonds at Si and SiC under SiO₂, HSE06 was 0.58 eV off on average (28% of the gap). That failed our check, as it did no better between like cases than predicting no change. On Si its +1/0 levels were on average 0.31 eV too low (28%), and its 0/−1 levels 0.13 eV too high (12%). On SiC those of a C adatom over a second-layer C, which may not be the measured centre, were 2.01 eV too high (62%). Against 46 measured levels of main-group defects in bulk crystals, placed in the middle of such stacks' channels, HSE06 gave a value for 43, and was 0.13 eV off on average (7% of the gap). That missed our marks, but beat predicting no change between like cases. Against 24 measured levels of transition metals placed likewise, HSE06 was 0.18 eV off on average (13% of the gap). That passed our check. Against 9 measured levels in insulators, which are less surely assigned, HSE06 gave a value for 7, and was 0.54 eV off on average (8% of the insulator's calculated gap), mostly too low. That missed our marks, but beat predicting no change between like cases. Against 36 measured valence offsets at insulators, HSE06 was 0.73 eV off on average (36% of their size), mostly too low. That missed our marks, but beat predicting no change between like cases. HSE06's isotropic hyperfine couplings were a median of 22% from 9 measured ones. That missed our marks, but beat predicting no change between like cases. A 4×4 k-mesh moved r²SCAN's formation energies of seven defects by up to 0.03 eV (about 1%) in a stack on Si that is 12 Å wide, and a Si vacancy's by 0.18 eV (about 5%) in one of 11 Å. The search for forms had one round unless the method says two, and it can miss a lower one, above all in a glass. After one round, a harder search put some charge over 0.1 eV lower in r²SCAN in 18 of 70 random defects, by 0.55 eV on average (19% of those formation energies) and up to 1.3. After two, a third round did so in 8 of 50 others, by 0.47 eV on average (23% of those formation energies) and up to 1.0. A state with fewer than two unpaired electrons had our DFT code's light search for lower electronic states, and its standard one lowered none of 180 such states. In 139 defects, VASP's r²SCAN levels on the same structures differed by 0.02 eV on average (0.8% of the first layer's HSE06 gap). In 73 cases drawn at random, a wider search from another seed found a passivated form over 0.1 eV lower in r²SCAN for 21, by up to 3.44 eV (74% of its binding energy). In 69 cases, VASP's r²SCAN binding energy on the same structures differed by 0.03 eV on average (0.5%).", "notes": ["The stack was built round an H atom at this site, so a larger passivant may have less room than one that was there as the insulator grew.", "In each charge the search preferred forms in which the passivant stays as a cap on that atom. One with other bonds can be lower.", "Bare: At a level outside the gap of Si, one of the two charges would in time give its carrier to those bands. It stays at the defect here, since this thin cell's gap is wider or its own atoms hold it.", "With the passivant: No other charge was run, as no form had an orbital at the defect that could take one in that range. This cell can't show a shallow level."], "conventions": "Edges, levels and orbitals count from each functional's own valence edge of Si, where that layer comes nearest to the bare defect. A built-in field makes that edge vary with depth, which moves any energy that changes the charge. A binding energy is what it takes to remove the passivant, and a reaction energy is negative where passivation gives energy off. An energy at an edge or at mid-gap has the Fermi level there in Si, and each defect in its lowest held charge. Atoms keep their numbers in the clean stack, added ones follow those, and z runs across the layers. Each near atom is at its periodic image nearest the defect, so a bond may cross the cell's edge. An IAO charge is an atom's charge in our DFT code's intrinsic atomic orbitals.", "band_edges_eV": {"HSE06": {"Si": {"valence": 0.0, "conduction": 1.13}, "amorphous Si₄O₅N₂": {"valence": -2.21, "conduction": 3.79}}, "HISS": {"Si": {"valence": 0.0, "conduction": 1.41}, "amorphous Si₄O₅N₂": {"valence": -2.54, "conduction": 4.32}}, "TASK": {"Si": {"valence": 0.0, "conduction": 1.0}, "amorphous Si₄O₅N₂": {"valence": -2.13, "conduction": 4.49}}, "r²SCAN": {"Si": {"valence": 0.0, "conduction": 0.76}, "amorphous Si₄O₅N₂": {"valence": -1.8, "conduction": 3.23}}, "G₀W₀ from HSE06, in the bulk crystal, on HSE06's scale, with no like correction to the defect's levels": {"known_error": "G₀W₀'s edges aren't shown to be better than the hybrids'. It has no vertex terms or vibrations, its gap of Si is 1.41 eV, or 26% over the 1.12 measured at room temperature, and a start from r²SCAN made seven crystals' gaps 6 to 15% narrower.", "Si": {"valence": -0.55, "conduction": 0.86}}}, "binding_energy_eV": {"against a free Cl atom": {"with both in charge 0": {"HSE06": 2.57, "HISS": 2.6, "r²SCAN": 2.7}, "at the valence edge": {"HSE06": 2.44, "HISS": 2.38, "r²SCAN": 2.7}, "at mid-gap": {"HSE06": 2.57, "HISS": 2.6, "r²SCAN": 2.7}, "at the conduction edge": {"HSE06": 2.57, "HISS": 2.6, "r²SCAN": 2.7}}}, "reaction_energy_at_mid-gap_eV": {"exchanging atoms with Cl₂ molecules": {"HSE06": -1.26, "HISS": -1.4, "r²SCAN": -1.4}, "from HCl, giving off 1/2 H₂": {"HSE06": -0.28, "HISS": -0.38, "r²SCAN": -0.44}}, "effect on the gap of Si": {"bare, it has a deep level in the gap; with the passivant, it is neutral across the gap": ["HSE06", "HISS"], "bare, it is neutral across the gap; with the passivant, it is neutral across the gap": ["r²SCAN"]}, "lowest_held_charges_as_the_Fermi_level_rises_through_that_gap": {"bare": {"HSE06": ["+1", "0"], "HISS": ["+1", "0"], "TASK": ["0", "−1"], "r²SCAN": ["0"]}, "passivated": {"HSE06": ["0"], "HISS": ["0"], "r²SCAN": ["0"]}}, "charge_transition_levels_eV": {"bare": {"+1/0": {"HSE06": 0.13, "HISS": 0.22, "TASK": -0.18, "r²SCAN": -0.15}, "0/−1": {"HSE06": 1.13, "HISS": 1.47, "TASK": 0.98, "r²SCAN": 0.88}}, "passivated": "No deep level was found."}, "agreement_of_the_functionals": {"spread_of_the_binding_energy_at_mid-gap": "0.13 eV, or 5% of HSE06's binding energy", "all_give_the_reaction_with_the_elements_one_sign": true, "all_give_one_effect_on_the_gap": false}, "bare_at_mid-gap_in_HSE06": [{"charge": "0", "net_spin_moment_mu_B": 1, "atoms": [{"atom": "Si2", "bonds_angstrom": {"Si10": 2.317, "Si11": 2.323, "Si3": 2.325}, "bond_angles_degrees": [105.4, 107.0, 115.4], "iao_charge": -0.07, "iao_charge_in_the_clean_stack": 0.04}], "largest_move_of_a_host_atom_angstrom": {"within 5 Å": 0.08, "beyond": 0.15}, "hirshfeld_spins": {"Si2": 0.56}, "hyperfine_couplings_MHz": [{"atom": "Si2", "isotope": "Si-29", "isotropic": -356.7, "principal_values": [-499.3, -286.6, -284.4]}, {"atom": "Si23", "isotope": "Si-29", "isotropic": -32.0, "principal_values": [-38.1, -30.1, -27.7]}, {"atom": "Si22", "isotope": "Si-29", "isotropic": -23.8, "principal_values": [-32.9, -19.4, -19.0]}, {"atom": "Si3", "isotope": "Si-29", "isotropic": -20.6, "principal_values": [-28.6, -17.8, -15.4]}], "localised_orbitals": [{"eV": -0.15, "spin": "up", "filling": 1.0, "share_on_the_near_atoms": 0.67, "largest_shares": {"Si2": 0.33, "Si10": 0.06, "Si11": 0.05}}], "included_correction_for_periodic_images_eV": 0.0}], "passivated_in_HSE06": [{"charge": "0", "net_spin_moment_mu_B": 0, "atoms": [{"atom": "Cl237", "bonds_angstrom": {"Si2": 2.057}, "iao_charge": -0.23}, {"atom": "Si2", "bonds_angstrom": {"Cl237": 2.057, "Si10": 2.307, "Si3": 2.337, "Si11": 2.342}, "bond_angles_degrees": [90.8, 99.1, 106.0, 113.1, 119.9, 126.0], "iao_charge": 0.2, "iao_charge_in_the_clean_stack": 0.04}], "new_bonds_angstrom": {"Si2–Cl237": 2.06}, "largest_move_of_a_host_atom_angstrom": {"within 5 Å": 0.31, "beyond": 0.23}, "included_correction_for_periodic_images_eV": 0.0, "near_atoms_angstrom": {"Si2": [0.36, -0.48, 0.83], "Cl237": [-0.36, 0.48, -0.83], "Si10": [-0.13, 1.35, 2.14], "Si3": [2.62, -0.6, 0.24], "O233": [-2.71, -0.98, -0.38], "O232": [2.84, 0.25, -1.1], "Si11": [-0.23, -2.63, 1.56], "Si4": [-0.14, 3.18, 0.71], "O208": [0.32, -0.62, -3.3], "O230": [1.3, 3.14, -0.1], "Si172": [-2.61, -1.21, -1.99], "O195": [1.5, 1.71, -2.78], "O219": [-1.6, 3.22, -0.08], "O214": [-2.26, 0.15, -2.8], "N133": [-1.47, -2.43, -2.38], "O121": [3.15, -2.12, 0.15], "O120": [3.67, -0.06, 1.35], "Si166": [0.73, 0.83, -3.89], "Si23": [1.64, -2.58, 3.04]}}], "run_times": ["r²SCAN relaxation in our DFT code, 12 runs (235 to 236 atoms): 60 to 140 s each on 16 vCPUs (AMD EPYC, Intel Xeon 6975P-C).", "search of the defect's forms with the learned potential PET-MAD, 3 runs (235 to 236 atoms): 201 to 254 s each on 16 vCPUs (AMD EPYC, Intel Xeon).", "r²SCAN single point with a search for lower states in our DFT code, 5 runs (235 to 236 atoms): 84 to 185 s each on 16 vCPUs (AMD EPYC).", "r²SCAN rough single points on the proposed forms in our DFT code, 3 runs (235 to 236 atoms): 51 to 222 s each on 16 vCPUs (AMD EPYC, Intel Xeon, Intel Xeon 6975P-C).", "HSE06 relaxation in our DFT code, 5 runs (235 to 236 atoms): 206 to 580 s each on 16 vCPUs (AMD EPYC, Intel Xeon 6975P-C).", "HSE06 single point with a search for lower states in our DFT code, 4 runs (235 to 236 atoms): 29 to 35 s each on one H200.", "HISS single point with a search for lower states in our DFT code, 4 runs (235 to 236 atoms): 45 to 52 s each on one H200.", "TASK single point with a search for lower states in our DFT code, 4 runs (235 to 236 atoms): 90 to 151 s each on 16 vCPUs (AMD EPYC).", "relaxations with a learned potential, and not DFT, 2 runs (236 atoms): 7 to 10 s each on one shared H100.", "HSE06 single point with a search for lower states in our DFT code (236 atoms): 882 s on 32 vCPUs (Intel Xeon).", "HISS single point with a search for lower states in our DFT code (236 atoms): 991 s on 32 vCPUs (Intel Xeon)."]}